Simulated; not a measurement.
{"formula": "Sr2PdZn2", "space_group": "C2/m", "property": "Bader charges", "method": {"name": "r²SCAN, with Bader's analysis of the density", "program": "our DFT code", "known_error": "In our tests on over 100 crystals, our DFT code's and VASP's mean charges of an element differed by 0.01 e in the median, and by about 0.3 e at most, in perchlorates, where our DFT code's match a calculation with all the electrons."}, "notes": ["Sites are numbered by element in the order of the structure's list, and are given only where an element's atoms differ by 0.05 e or more.", "A Bader charge is not an oxidation state: in a salt it's usually smaller, and in an alloy it also counts how the atoms share the space.", "Our own script averages the atoms' charges, and gives any maximum of the density on a bond between two like atoms of a non-metal or metalloid to those atoms.", "Electrons between the atoms, as in an electride, count as an atom's unless the density has a maximum there."], "structure": {"cell": {"a": 11.403, "b": 4.429, "c": 11.43, "beta": 115.15}, "sites": [["Sr", "4i", 0.0005, 0, 0.3392], ["Sr", "4i", 0.1956, 0, 0.1199], ["Pd", "4i", 0.2936, 0, 0.6654], ["Zn", "4i", 0.315, 0, 0.4446], ["Zn", "4i", 0.4953, 0, 0.1148]], "relaxed_in": "r²SCAN", "starting_structure": "a calculated one from the Alexandria database"}, "values": {"mean_charges_e": {"Sr": 1.28, "Pd": -1.27, "Zn": -0.64}, "charges_of_unlike_sites_e": {"Sr1": 1.3, "Sr2": 1.25, "Zn1": -0.28, "Zn2": -1.01}, "mean_basin_volumes_Å3": {"Sr": 22.1, "Pd": 29.2, "Zn": 28.6}}, "ground_state": {"method": "r²SCAN", "program": "our DFT code", "energy_above_hull_meV_per_atom": 8, "magnetic_order": "none"}, "run_times": {"this_property": ["Our DFT code, r²SCAN single point with Bader charges (10 atoms, 400 k-points): 19 s on 16 vCPUs (AMD EPYC)."]}}